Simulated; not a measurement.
{"formula": "ZnMnAl4Se8", "space_group": "P-4", "property": "Bader charges", "method": {"name": "r²SCAN+rVV10, with Bader's analysis of the density", "program": "our DFT code", "known_error": "In our tests on over 100 crystals, our DFT code's and VASP's mean charges of an element differed by 0.01 e in the median, and by about 0.3 e at most, in perchlorates, where our DFT code's match a calculation with all the electrons."}, "notes": ["Sites are numbered by element in the order of the structure's list, and are given only where an element's atoms differ by 0.05 e or more.", "A Bader charge is not an oxidation state: in a salt it's usually smaller, and in an alloy it also counts how the atoms share the space.", "Our own script averages the atoms' charges, and gives any maximum of the density on a bond between two like atoms of a non-metal or metalloid to those atoms.", "The remaining notes are on the crystal's structure and ground state.", "Without a U, the gap in r²SCAN+rVV10 of a compound with moments on an open d shell can be several times too narrow.", "r²SCAN+rVV10 can choose the wrong magnetic order, or give one to a crystal that really has none."], "structure": {"cell": {"a": 5.595, "c": 10.819}, "sites": [["Zn", "1a", 0, 0, 0], ["Mn", "1d", 0.5, 0.5, 0.5], ["Al", "1b", 0, 0, 0.5], ["Al", "1c", 0.5, 0.5, 0], ["Al", "2g", 0, 0.5, 0.2479], ["Se", "4h", 0.2334, 0.2468, 0.6348], ["Se", "4h", 0.2481, 0.7372, 0.8689]], "relaxed_in": "r²SCAN+rVV10", "starting_structure": "a calculated one, made by putting other elements into a structure from the Materials Project or the Crystallography Open Database and relaxing it with the learned potential PET-OMat"}, "values": {"mean_charges_e": {"Zn": 0.83, "Mn": 1.13, "Al": 2.22, "Se": -1.36}, "charges_of_unlike_sites_e": {"Se1": -1.39, "Se2": -1.32}, "mean_basin_volumes_Å3": {"Zn": 14.7, "Mn": 15.0, "Al": 6.3, "Se": 35.5}}, "ground_state": {"method": "r²SCAN+rVV10", "program": "our DFT code", "energy_above_hull_meV_per_atom": 1, "magnetic_order": "antiferromagnetic"}, "run_times": {"this_property": ["Our DFT code, r²SCAN+rVV10 single point with Bader charges (28 atoms, 64 k-points, spin-polarised): 1.8 min on 16 vCPUs (AMD EPYC)."]}}